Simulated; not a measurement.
{"formula": "YSc(BO3)2", "space_group": "R-3", "property": "spin–orbit splittings at the band edges", "method": {"name": "r²SCAN with spin–orbit coupling", "program": "dft", "known_error": "In our tests on 11 semiconductors with no atom heavier than tellurium, r²SCAN's split-off energies were typically 5% under the measured ones (in Carrier and Wei, arXiv:cond-mat/0403409), while its gaps are usually too narrow, and its spin splittings have had only one test against measurement (Sakano et al., arXiv:1205.3005)."}, "notes": ["The bands, and so the gap, were made self-consistent with spin–orbit coupling, with no atom moved.", "The crystal has an inversion, which with time reversal keeps every level twofold, so no band's spins are split.", "Coordinates of k are in the reciprocal axes of the conventional cell.", "The remaining notes are on the crystal's structure and ground state.", "The gap in r²SCAN is typically 20 to 30% too narrow, by our tests."], "values": {"r²SCAN_gap_without_the_coupling_eV": 5.16, "r²SCAN_gap_with_the_coupling_eV": 5.16, "valence_top_at": "zone-boundary point k = (0, 0.5, 1)", "conduction_bottom_at": "zone-boundary point k = (0, 0.5, 1)", "valence_spin_splitting_meV": 0, "valence_spin_splitting_coefficient_α_eV_Å": 0, "conduction_spin_splitting_meV": 0, "conduction_spin_splitting_coefficient_α_eV_Å": 0}, "structure": {"cell": {"a": 4.869, "c": 15.94}, "sites": [["Y", "3a", 0, 0, 0], ["Sc", "3b", 0, 0, 0.5], ["B", "6c", 0, 0, 0.245], ["O", "18f", 0.0194, 0.292, 0.2463]], "relaxed_in": "r²SCAN", "starting_structure": "a calculated one from the Materials Project"}, "ground_state": {"method": "r²SCAN", "program": "dft", "energy_above_hull_meV_per_atom": 11, "magnetic_order": "none"}, "notes_on_the_results": {"notes": ["Without the coupling, neither edge is a threefold level that lies clear of the other bands, so no split-off energy is given."]}, "run_times": {"this_property": ["r²SCAN+SOC single point with band energies (10 atoms, 98 k-points, with a search for the band edges over many further k-points): 9 s on 16 vCPUs (AMD EPYC)."]}}